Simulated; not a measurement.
{"formula": "C13H5F5O2", "space_group": "P2_1", "property": "orbital make-up of the electronic states", "method": {"name": "r²SCAN+rVV10, with Löwdin's projections of the states", "program": "our DFT code", "known_error": "In our tests on 61 crystals, our DFT code and VASP agreed within 0.05 eV on a centre and 1 point on a share nine times in ten, but another choice of orbitals often changes a share by 10 to 60% of itself, and typically moves a centre by 0.1 eV, or by 0.3 for an early metal's d and 0.7 for a metal's p."}, "notes": ["Our DFT code projects the states on free atoms' orbitals, made orthogonal by Löwdin's method, and our own script averages over energy, so counts and shares are approximate.", "A shell's centre is the mean energy of the middle 80% of its filled states, over all its element's atoms, and its marks are the means around their 10% and 90% points. Its count includes its share of the bonds, so a formally empty shell has one too.", "Energies are from the valence-band top, and states are counted down to −12 eV. A shell may have gaps between its marks, so its centre is a mean and needn't be a level. Weight in a distant band can pull a mark far out, and the centre too.", "The shares of the highest filled and the lowest empty state are means over any states that are degenerate with them. Those within 0.3 eV can differ, since a flatter band nearby can outweigh that state.", "The rest of the states lies in shells that aren't named, such as most elements' outer s, or in no orbital, as between the atoms.", "The remaining notes are on the crystal's structure and ground state.", "In a crystal of molecules, the gap in r²SCAN+rVV10 was typically 35 to 45% narrower than by G₀W₀ in our tests."], "caution": "Some of these results are doubtful; see the notes after them.", "values": {"filled_shells": {"C 2p": {"electrons_per_atom": 2.5, "centre_eV": -5.74, "lower_mark_eV": -10.3, "upper_mark_eV": -1.2}, "H 1s": {"electrons_per_atom": 0.7, "centre_eV": -6.48, "lower_mark_eV": -10.2, "upper_mark_eV": -3.1}, "O 2p": {"electrons_per_atom": 4.4, "centre_eV": -4.62, "lower_mark_eV": -8.9, "upper_mark_eV": -0.9}, "F 2p": {"electrons_per_atom": 5.2, "centre_eV": -6.81, "lower_mark_eV": -9.9, "upper_mark_eV": -4.0}}, "shares_within_0.3_eV_of_the_valence_band_top_percent": {"C 2p": 82, "O 2p": 12, "F 2p": 4, "H 1s": 1, "the rest": 1}, "shares_within_0.3_eV_of_the_conduction_band_bottom_percent": {"C 2p": 78, "O 2p": 17, "F 2p": 2, "the rest": 3}, "shares_of_the_highest_filled_state_percent": {"C 2p": 83, "O 2p": 11, "F 2p": 4, "the rest": 1}, "shares_of_the_lowest_empty_state_percent": {"C 2p": 80, "O 2p": 14, "F 2p": 2, "the rest": 3}}, "structure": {"cell": {"a": 6.526, "b": 4.541, "c": 17.678, "beta": 94.03}, "sites": [["C", "2a", 0.0298, 0.0116, 0.3132], ["C", "2a", 0.0046, 0.7281, 0.6342], ["C", "2a", 0.1536, 0.3132, 0.4177], ["C", "2a", 0.1325, 0.8197, 0.0503], ["C", "2a", 0.2203, 0.8719, 0.3089], ["C", "2a", 0.2417, 0.6517, 0.2511], ["C", "2a", 0.2889, 0, 0.0875], ["C", "2a", 0.3452, 0.1825, 0.4153], ["C", "2a", 0.3755, 0.9648, 0.3625], ["C", "2a", 0.4176, 0.5287, 0.23], ["C", "2a", 0.4216, 0.314, 0.1714], ["C", "2a", 0.4162, 0.6945, 0.8644], ["C", "2a", 0.4981, -0.006, 0.0818], ["H", "2a", 0.0991, 0.589, 0.22], ["H", "2a", 0.1896, 0.6778, 0.0057], ["H", "2a", 0.2558, 0.7468, 0.8531], ["H", "2a", 0.4206, 0.3541, 0.9553], ["H", "2a", 0.4334, 0.0926, 0.7446], ["O", "2a", 0.0476, 0.3099, 0.9342], ["O", "2a", 0.2411, 0.1964, 0.1421], ["F", "2a", 0.1225, 0.5237, 0.4678], ["F", "2a", 0.1256, 0.4409, 0.7367], ["F", "2a", 0.1855, 0.8639, 0.6347], ["F", "2a", 0.4992, 0.2683, 0.4632], ["F", "2a", 0.439, 0.34, 0.6352]], "relaxed_in": "r²SCAN+rVV10", "starting_structure": "a measured one from the Crystallography Open Database"}, "ground_state": {"method": "r²SCAN+rVV10", "program": "our DFT code", "energy_above_hull_meV_per_atom": 378, "magnetic_order": "none"}, "notes_on_the_results": {"notes": ["What a shell has below the lowest energy that is counted, as in the 2s bands of N, O and F, is left out, so its count can be short. That limit may run through a band here, so the marks and centres of C 2p and H 1s may depend on it.", "The remaining notes are on the crystal's structure and ground state.", "The crystal's relaxation moved far from the starting structure.", "Its volume ends 10% smaller than in the measured structure from which it began. The calculation leaves out thermal and zero-point expansion."]}, "run_times": {"this_property": ["Our DFT code, r²SCAN+rVV10 single point with density of states (50 atoms, 72 k-points, 432-point k-mesh for the density of states): 2.3 min on 16 vCPUs (AMD EPYC)."]}}